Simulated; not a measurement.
{"property": "capture of carriers at a defect's level", "host": "silicon", "formula": "Si", "space_group": "Fd-3m", "defect": "S on a site of Si next to a vacancy of Si", "symbol": "S_Si–v_Si", "level": "(0/-1)", "series": ["Capture at the levels of S_Si–v_Si in silicon", "Capture at the (0/-1) level of S_Si in silicon, alone and with a neighbouring defect", "Capture at the (0/-1) level of v_Si in silicon, alone and with a neighbouring defect"], "method": "Every value is calculated by DFT, and not measured, in our plane-wave PAW DFT code. Each is under its method's name: the screened hybrid HSE06; DD-r²SCAN, which is r²SCAN with a share of 1/ε∞ = 0.089 of unscreened exact exchange; the middle-range hybrid HISS; or plain r²SCAN, whose gap is too narrow. The cell has 216 sites, on r²SCAN's lattice, with a shifted 2×2×2 k-mesh and smooth cutoffs centred on 300 eV (HSE06 and HISS) and 330 eV (DD-r²SCAN and r²SCAN). Each charge's start came from a search of many sites, shapes and spins in r²SCAN and HSE06, on an earlier build. HSE06 relaxed those starts. To find two states that a downhill path joins, one charge's structure is then given the other charge and relaxed. Each method relaxed both states at those spins, and followed each along the line through the minima, with closed shells kept unpolarised. Lower electronic states were searched for at both minima's structures, and not at the other points. The points take a looser SCF tolerance than the default, which moved a test's energy by under 0.2 meV. Where the carrier leaves its orbital on the defect, the difference of the two curves is extended as a straight line. Levels have Kumagai and Oba's correction (Phys. Rev. B 89, 195205), and count from that method's own band edges. Cross-sections follow Alkauskas, Yan and Van de Walle (Phys. Rev. B 90, 075202), on each method's anharmonic curves. All take HSE06's electron–phonon coupling with the bands within 26 meV of the edge, uncorrected for the cell's charge, and a point charge's Sommerfeld factor at HSE06's harmonic mean mass. That analysis is by our own code. There is no spin–orbit coupling, dispersion term, vibrational entropy or narrowing of the gap by vibrations.", "lab_check": {"result": "This kind missed most of the marks that were set before it was compared with measurements. Only its levels passed. The figures are HSE06's, mostly for Si, Ge and GaN, and no gate oxide or silicon nitride was checked.", "levels": "Passed in HSE06 and DD-r²SCAN, and missed in the other two. 55 of 57 were found, and missed by 0.13 eV on average (10% of the gap), and by up to 0.67. DD-r²SCAN's missed by 0.13, HISS's by 0.18 and r²SCAN's by 0.28. Differences within a host missed by 0.14 eV, which is 90% of their mean size, though those over 0.2 eV had the right sign in 93% of pairs. The only three in oxides (Ga₂O₃ and ZnO) were all about 0.4 eV too shallow (34 to 71% of their depth). HSE06's gaps of GaN and AlN are 8% too narrow, and the other hybrids' 5 to 16% too wide. Oxides' gaps may be further off.", "relaxation_energies": "Missed. 20 were too large by 0.17 eV on average (53% of the measured mean), as an offset and not a factor, and the other hybrids' were larger still. In GaN about 0.07 eV of that comes from how the measured ones are defined. Changes within a host were good to 28%, and those over 0.1 eV had the right sign in 96% of pairs. Ten phonon energies were 37% too low, largely as they leave out the ions beyond the cell.", "light": "Missed. All 16 energies were too low, by 0.45 eV on average (17%; DD-r²SCAN's missed by 12% and HISS's by 11%) and by up to 1.3 in ZnO, though changes over 0.2 eV within a host all had the right sign. Ten widths in GaN were within 11% on average, but their order was unreliable.", "cross_sections": "Missed badly. 30 of 44 got a value. The 16 that release under three times their relaxation energy were off by a median factor of 10, and by up to 10⁵. The other 14 were off by a median factor of about 6,000, and by up to 10¹⁰ or more, nearly all too low, as were all 7 at attractive centres.", "barriers": "Missed. The cross-sections' own had a value for only 11, which missed by 0.02 eV on average, or as much as their size. Of the 16 classical barriers on the curves, 8 were under 0.1 eV, and the rest were 0.12 to 2.3 eV. So a high barrier or a small cross-section here doesn't show that the real capture is slow."}, "known_error": "A random sample, of 69 levels of 25 defects, was repeated in HSE06 in a cell about twice as large, at one k-point. In gaps over 2 eV the levels moved by 0.3% of the gap on average, the relaxation energies by 1.5% of their mean and the barriers by 5% of theirs. In narrower gaps those were 1.3%, 7% and 27%, the last mostly in a few cases. Cross-sections typically moved under twofold, but at worst by over 10⁵ (in Ge). By the later, fuller set of those repeats, about one in nine distances between the minima, and one in seven Huang–Rhys factors, moved by 10% or more. Searching 26 crossings in all coordinates changed their barriers by about 20% of their mean, and lowered 5 by over 0.1 eV. In a small cell, VASP's HSE06 repeated 172 sums of the two relaxation energies to 0.3% of their mean in the wider gaps, and to 0.5% in the narrower. In one more it ended in another electronic state, and was 55% higher. A barrier that rests on an extended curve is rough. Searching 61 defects again, with three times the random moves, found a lower state at 7 of their 183 stable charges (4%).", "definitions": "Q is the mass-weighted distance along the straight line from the higher charge's minimum (x = 0) to the lower's (x = 1). A charge's relaxation energy is its energy at the other's structure above its own minimum. Its phonon energy is from the cell's curvature along Q about that minimum, and its Huang–Rhys factor counts the phonons in its relaxation. A barrier on the curves is the least classical energy at which the two states meet, with the carrier at its band's edge. Tunnelling or a crossing off the line can make a real activation energy far lower, and a repulsive centre's field adds to it. Marcus's is (released − λ)²/4λ, for the mean relaxation energy λ, where the two are within twofold. A capture is inverted if it releases more than the final charge's relaxation energy. Light's energies are vertical ones, between the level and that band's edge. They're given where they lie in the gap and both charges keep the carrier on the defect, and don't show that it glows. A width is at half height, for a Gaussian. It takes one vibration along the line for all those in the cell, and so is narrower than they would give wherever soft and stiff ones both take part. A cross-section is for direct capture by many phonons alone, into one final structure, and is the coefficient over √(3kT/m), with the density-of-states mass. It leaves out capture through excited or hydrogen-like states, other vibrations, Auger capture and light, so a real one can be far larger. The carrier is taken to be in its band, though many oxides trap holes by themselves. A host's atom between the sites, with an empty site beside it, has sometimes just swung aside by about 1 Å, with its bonds whole. A small v is a vacancy.", "notes_with_values_in_HSE06_unless_they_name_another_method": ["Some of these results are doubtful; see the notes after them."], "band_gap_eV": {"HSE06": 1.14, "DD-r²SCAN": 1.15, "HISS": 1.42, "r²SCAN": 0.77}, "level_above_valence_band_eV": {"HSE06": 1.05, "DD-r²SCAN": 0.99, "HISS": 1.21, "r²SCAN": 0.79}, "distance_between_the_minima_u½Å": {"HSE06": 3.69, "DD-r²SCAN": 3.56, "HISS": 3.7, "r²SCAN": 3.47}, "longest_move_of_an_atom_Å": {"HSE06": 0.38, "DD-r²SCAN": 0.37, "HISS": 0.39, "r²SCAN": 0.35}, "states": [{"charge": 0, "net_spin_μB": 0, "structure_in_HSE06": "One S lies on a 4-fold site of Si, with 3 Si at 2.30 to 2.31 Å. A 4-fold site of Si is empty, 2.53 Å from the S.", "relaxation_energy_eV": {"HSE06": 0.22, "DD-r²SCAN": 0.22, "HISS": 0.22, "r²SCAN": 0.18}, "phonon_energy_meV": {"HSE06": 16, "DD-r²SCAN": 16, "HISS": 16, "r²SCAN": 16}, "Huang_Rhys_factor": {"HSE06": 14.0, "DD-r²SCAN": 14.0, "HISS": 14.0, "r²SCAN": 12.0}}, {"charge": -1, "net_spin_μB": 1, "structure_in_HSE06": "One S lies on a 4-fold site of Si, with 3 Si at 2.31 Å. A 4-fold site of Si is empty, 2.50 Å from the S.", "relaxation_energy_eV": {"HSE06": 0.18, "DD-r²SCAN": 0.17, "HISS": 0.24, "r²SCAN": 0.12}, "phonon_energy_meV": {"HSE06": 12, "DD-r²SCAN": 12, "HISS": 14, "r²SCAN": 11}, "Huang_Rhys_factor": {"HSE06": 15.0, "DD-r²SCAN": 14.0, "HISS": 17.0, "r²SCAN": 11.0}}], "electron_capture": {"reaction": "S_Si–v_Si(0) + e⁻ → S_Si–v_Si(-1)", "centre": "neutral", "energy_released_eV": {"HSE06": 0.09, "DD-r²SCAN": 0.16, "HISS": 0.2, "r²SCAN": -0.02}, "barrier_on_the_curves_eV": {"HSE06": 0.02, "DD-r²SCAN": 0.0, "HISS": 0.0, "r²SCAN": 0.06}, "Marcus's_barrier_eV": {"HSE06": 0.01, "DD-r²SCAN": 0.0, "HISS": 0.0, "r²SCAN": 0.05}, "absorbed_light_that_frees_the_carrier_eV": {"HSE06": 0.31, "DD-r²SCAN": 0.38, "HISS": 0.42, "r²SCAN": 0.17}, "direct_multiphonon_cross_section_at_300_K_cm²": {"HSE06": 3.6e-15, "r²SCAN": 3.1e-15}, "in_HSE06": {"coupling_eV_per_u½Å": 0.032, "coupling_taken_at": "S_Si–v_Si(0)", "Sommerfeld_factor_at_300_K": 1.0, "coefficient_at_300_K_cm³_per_s": 7.5e-08, "cross_section_cm²": {"150 K": 4.1e-15, "450 K": 2.9e-15}, "its_activation_energy_near_300_K_eV": -0.01}}, "hole_capture": {"reaction": "S_Si–v_Si(-1) + h⁺ → S_Si–v_Si(0)", "centre": "attractive", "energy_released_eV": {"HSE06": 1.05, "DD-r²SCAN": 0.99, "HISS": 1.21, "r²SCAN": 0.79}, "barrier_on_the_curves_eV": {"HSE06": "not found, as the level stops moving", "DD-r²SCAN": "not found, as the level stops moving", "HISS": "not found, as the level stops moving", "r²SCAN": "not found, as the level stops moving"}, "Marcus's_barrier_eV": {"HSE06": 0.92, "DD-r²SCAN": 0.8, "HISS": 1.05, "r²SCAN": 0.69}, "emitted_light_eV": {"HSE06": 0.83, "DD-r²SCAN": 0.77, "HISS": 1.0, "r²SCAN": 0.61}, "no_cross_section": "No usable electron–phonon coupling was obtained."}, "agreement_between_methods": {"the_level_lies": {"in the gap's upper half": "HSE06, DD-r²SCAN and HISS", "outside the gap": "r²SCAN"}, "the_electron's_capture_is": {"not inverted": "HSE06, DD-r²SCAN, HISS and r²SCAN"}, "the_hole's_capture_is": {"inverted": "HSE06, DD-r²SCAN, HISS and r²SCAN"}, "range_of_λ_among_the_hybrids_as_percent_of_its_mean": 17}, "atoms_in_HSE06": {"orbital_that_takes_the_carrier": "By Löwdin's projections at x = 0.5 and one k-point, which can make like atoms differ, it has 24% on Si1 (mostly s), 16% on Si3 (mostly p) and 6% on Si2 (mostly p), and 16% on the half of the atoms that is furthest from the defect.", "bonds_and_near_distances_that_change_most_Å_from_0_to_-1": ["Si2–Si1 2.850 → 3.331", "Si2–Si3 3.562 → 3.334", "Si1–Si3 2.845 → 3.029", "Si1–Si8 2.520 → 2.373", "Si2–Si9 2.450 → 2.362", "Si1–Si7 2.522 → 2.434", "Si10–Si8 2.428 → 2.364", "Si11–Si9 2.415 → 2.357", "Si10–Si12 2.393 → 2.358"], "shortest_distances_between_a_vacancy's_neighbours_Å": ["Si–Si 2.84 → 3.03 (3.85 in the perfect crystal)", "Si–Si 2.85 → 3.33 (3.85 in the perfect crystal)", "Si–Si 3.56 → 3.33 (3.85 in the perfect crystal)", "Si–S 3.63 → 3.73 (3.85 in the perfect crystal)", "Si–S 3.86 → 3.73 (3.85 in the perfect crystal)", "Si–S 3.86 → 3.76 (3.85 in the perfect crystal)"], "columns": "atom | place at x = 0, in Å from the defect's middle | move to x = 1, in Å | moments at x = 0 and 1, in μB", "nearest_atoms": ["S1 | 0.73 0.73 -0.73 | -0.02 -0.02 0.02 | 0.00 0.01", "Si1 | 0.02 -1.78 1.79 | 0.31 -0.03 0.22 | 0.00 0.21", "Si2 | -1.81 -2.15 -0.37 | -0.13 0.21 -0.07 | 0.00 0.03", "Si3 | -1.81 0.37 2.15 | -0.01 -0.04 -0.14 | 0.00 0.21", "Si4 | -0.66 2.03 -2.03 | -0.03 -0.03 0.01 | 0.00 0.00", "Si5 | 2.02 -0.67 -2.04 | -0.02 -0.01 0.02 | 0.00 0.00", "Si6 | 2.02 2.04 0.68 | -0.01 -0.02 0.01 | 0.00 0.00", "Si7 | 1.75 -3.29 0.75 | 0.06 -0.02 0.05 | 0.00 0.07", "Si8 | 1.75 -0.74 3.29 | 0.15 -0.02 0.14 | 0.00 0.02", "Si9 | -3.27 -0.81 -1.81 | -0.13 -0.02 -0.11 | 0.00 0.01", "Si10 | 3.24 -2.05 4.71 | 0.09 -0.03 0.09 | 0.00 0.01", "Si11 | -4.72 -2.09 -3.27 | -0.08 0.00 -0.08 | 0.00 0.00", "Si12 | 4.66 -0.73 6.12 | 0.05 0.00 0.05 | 0.00 0.01"]}, "curves_in_HSE06": {"columns": "x | Q in u½Å | the cell's energy in eV above its own minimum, of S_Si–v_Si(0) | of S_Si–v_Si(-1). Brackets mark a point that the curve leaves out, as one charge's electrons are changing their state there or before it, and a dash one that wasn't obtained.", "points": ["-1.81 | -6.69 | 2.632 | –", "-1.42 | -5.24 | 1.440 | –", "-1.02 | -3.75 | 0.645 | –", "-0.62 | -2.29 | 0.209 | (0.485)", "0.00 | 0.00 | 0.000 | 0.175", "0.25 | 0.92 | 0.023 | 0.096", "0.50 | 1.84 | 0.083 | 0.044", "0.75 | 2.77 | 0.160 | 0.012", "1.00 | 3.69 | (0.218) | 0.000", "1.79 | 6.61 | (0.378) | 0.218", "2.26 | 8.32 | (0.770) | 0.636", "2.77 | 10.24 | (1.547) | 1.414", "3.32 | 12.24 | (2.764) | 2.608"]}, "host_crystal": {"primitive_cell_Å": ["0.0000 2.7221 -2.7221", "-2.7221 -2.7221 0.0000", "0.0000 2.7221 2.7221"], "supercell_matrix": [[-3, -6, -3], [-3, 0, 3], [-3, 0, -3]], "nearest_image_Å": 16.3, "means_over_directions_in_HSE06": {"optical_permittivity": 11.22, "static_permittivity": 11.2}, "masses_of_one_band_and_valley_in_HSE06": {"electron": {"density_of_states": 0.32, "harmonic_mean": 0.26}, "hole": {"density_of_states": 0.57, "harmonic_mean": 0.22}}}, "notes_on_the_results": {"notes_with_values_in_HSE06_unless_they_name_another_method": ["In the search for starts S_Si–v_Si(0) had another spin within 0.1 eV, so its spin is undecided.", "In r²SCAN the search's lowest S_Si–v_Si(0) had a net spin of 2 μB, but that method's values here are at HSE06's spin.", "At the other charge's structure S_Si–v_Si(0) has a lower electronic state than the one whose values are given: by 0.11 eV in DD-r²SCAN (net spin 2 μB) and 0.17 eV in HISS (net spin 2 μB).", "In HSE06, DD-r²SCAN, HISS and r²SCAN the level stops moving along the line before it reaches the valence band. An excited state, which an extended curve may follow, or other motions could still take it there, so this doesn't show that holes are captured slowly.", "In HSE06, DD-r²SCAN, HISS and r²SCAN the carrier changes its orbital on the defect between the minima. The curves keep to one orbital, so barriers beyond that change are less sure.", "In r²SCAN the level lies outside the gap, so one of the two charges would give up its carrier to a band."]}, "run_times": ["HSE06 relaxation and search for lower electronic states in our DFT code, 3 runs (215 atoms): 24 to 53 s each on one H200.", "HSE06 in our DFT code: both charges' relaxations, the points of both curves, and the searches for lower electronic states (215 atoms): 248 s on one H200.", "HSE06 relaxation of the perfect supercell, and band edges in the primitive cell, in our DFT code (216 atoms): 23 s on one H200.", "HSE06 electron–phonon couplings with the band edges in our DFT code (215 atoms): 201 s on one H200.", "DD-r²SCAN in our DFT code: both charges' relaxations, the points of both curves, and the searches for lower electronic states (215 atoms): 385 s on one H200.", "DD-r²SCAN relaxation of the perfect supercell, and band edges in the primitive cell, in our DFT code (216 atoms): 18 s on one H200.", "HISS in our DFT code: both charges' relaxations, the points of both curves, and the searches for lower electronic states (215 atoms): 308 s on one H200.", "HISS relaxation of the perfect supercell, and band edges in the primitive cell, in our DFT code (216 atoms): 29 s on one H100.", "r²SCAN in our DFT code: both charges' relaxations, the points of both curves, and the searches for lower electronic states (215 atoms): 2,520 s on 32 vCPUs (Intel Xeon).", "r²SCAN relaxation of the perfect supercell, and band edges in the primitive cell, in our DFT code (216 atoms): 31 s on 32 vCPUs (AMD EPYC)."]}